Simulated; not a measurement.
{"fragment": "SiH3N(CH3)2", "formula": "SiC2H9N", "face": "NiSi₂(111)", "about": "Part of a network of reactions for the thermal atomic layer deposition of NiSi2 on itself. The slab was cut from the crystal at rev-vdW-DF2's lattice (a = 5.437 Å), and is 10.9 Å thick, with its lowest 50% of atoms held and Si outermost. In rev-vdW-DF2 it had the lowest surface energy of 18 endings of 9 low-index faces that aren't polar, each in its smallest cell, at chemical potentials midway between those of the film's equilibria with its two neighbouring solids. In rev-vdW-DF2's tests of this slab with Cl, CO and an adatom, a finer k-mesh than the energies' moved an energy of adsorption by up to 0.02 eV (2.5%), a wider cell (where the site was the same) by 0.009 eV (1.1%), and more held layers by 0.01 eV (1.2%), where the percentages are of those energies' mean size.", "method": "Plane-wave PAW DFT. rev-vdW-DF2 made the structures and vibrations, from starts that learned potentials proposed, and r²SCAN+rVV10, optB88-vdW and RPBE are single points on those structures. optB88-vdW is close kin to rev-vdW-DF2, so their agreement shows little, and RPBE has no dispersion, so it binds large fragments too weakly. A star marks what is adsorbed. Each fragment is alone in its cell on a clean face, where a film that grows is crowded and rough. Energies are electronic, with no zero-point energy unless they say so. The slab is Ni36Si72, with its lowest 54 atoms held, in a cell of 1.15 nm² by 30 Å, with a dipole correction. Its k-mesh is 2×2 shifted for structures and 3×3 shifted for energies, which are extrapolated from a Gaussian smearing of 0.2 eV. Each energy had a search for lower electronic states. rev-vdW-DF2's also tested for a magnet, and the other methods have spin only where it found one. Free molecules and solids were relaxed in rev-vdW-DF2 too, in cells and meshes of their own, and each method has one cutoff for them and the slab. Atoms count as bonded within 1.22 times the sum of their covalent radii plus 0.1 Å, and hollows of different stacking aren't told apart. Wavenumbers are with the slab held still, so by the reduced mass the stretch of a bond to one of its atoms is too low, by up to about half where that atom is much the lighter.", "search": "The learned potential PET-MAD relaxed 112 starts, which were made by bringing the free molecule down onto the face, so a form that lies behind a barrier isn't among them. It then tried 64 changes to the lowest. Another learned potential relaxed 144 more starts. DFT relaxed 2 of the proposed structures.", "known_errors": ["Against 9 binding energies of H, O and small molecules on Ru, Rh and Ir, derived from measurements, the mean absolute error was 0.33 eV (29% of the mean size) in rev-vdW-DF2, 0.49 (43%) in r²SCAN+rVV10, 0.33 (29%) in optB88-vdW and 0.29 (25%) in RPBE. In rev-vdW-DF2, all of them were too strong. RPBE's error is mostly that of NH₃ and two alkanes, which it binds too weakly or not at all. In rev-vdW-DF2, 7 differences between them of over 0.2 eV (0.61 on average) were 25% off, and 100% had the right sign. So rev-vdW-DF2 missed our pass mark (0.2 eV and 25%, with differences under 50% off and 85% right in sign). Trends between faces are barely tested. No measured case had a halogen, a precursor or a large ligand, or was on Mo or a compound.", "A random 75 early fragments were searched again, about three times as hard and from another seed. In rev-vdW-DF2 that found a state over 0.1 eV lower (3% of a mean formation energy) in 6 of them, by at most 0.8 eV. The larger ones among them had had about 50 to 65 starts on PET-MAD, where later ones have 112."], "adsorption_energy_eV": {"reaction": "SiH3N(CH3)2(g) → SiH3N(CH3)2*", "rev-vdW-DF2": -0.93, "r²SCAN+rVV10": -1.06, "optB88-vdW": -0.97, "RPBE": 0.16, "range": "1.22 eV, 156% of their mean size (0.13 eV without RPBE)", "signs": "differ, but only by RPBE's"}, "formation_energy_eV": {"reaction": "2 CH4(g) + NH3(g) + SiH4(g) → SiH3N(CH3)2* + 3 H2(g)", "rev-vdW-DF2": 0.69, "r²SCAN+rVV10": 0.8, "optB88-vdW": 0.61, "RPBE": 2.29, "range": "1.68 eV, 153% of their mean size (0.19 eV without RPBE)", "signs": "agree"}, "desorption": {"about": "Whole, by detailed balance with an ideal gas, assuming that every collision sticks with no barrier, on 15 sites a nm². It may react sooner. The adsorbate's atoms vibrate harmonically on a rigid slab, with imaginary modes and those under 50 cm⁻¹ raised to that, which understates the entropy of what is loosely bound.", "°C": [200, 300, 400], "rev-vdW-DF2_zero_point_change_on_adsorbing_eV": 0.06, "free_energy_of_adsorption_at_10_Pa_eV": {"rev-vdW-DF2": [0.48, 0.76, 1.03], "r²SCAN+rVV10": [0.36, 0.63, 0.91], "optB88-vdW": [0.45, 0.72, 1.0]}, "log10_rate_constant_per_s": {"rev-vdW-DF2": [9.1, 10.6, 11.6], "r²SCAN+rVV10": [7.8, 9.5, 10.7], "optB88-vdW": [8.7, 10.3, 11.4], "range": [1.3, 1.1, 0.9]}, "unbound_at_this_structure_or_too_weakly_bound_for_a_rate_in": ["RPBE"]}, "in_rev-vdW-DF2": {"bonded": "N to 1 Si", "bonds_to_the_slab_Å": {"N5–Si(s)": [2.06]}, "own_bonds_Å": {"C1–N5": 1.49, "N5–C6": 1.5, "N5–Si10": 1.83, "Si10–H11": 1.5, "Si10–H12": 1.48, "Si10–H13": 1.48}, "bader_charge_e": -0.05, "bader_charges_e": {"C1": 0.26, "N5": -1.49, "C6": 0.26, "Si10": 2.7}, "work_function_eV": {"clean": 4.74, "with_it": 3.66}, "largest_move_of_a_slab_atom_Å": 0.08, "wavenumbers_cm-1": "62 75 83 122 176 223 248 269 272 290 338 407 594 637 669 840 868 893 927 994 1076 1095 1150 1204 1381 1406 1420 1427 1440 1447 2142 2180 2225 2917 2922 2993 2993 3019 3028", "structure_Å": "C1 0.00 0.00 2.61; H2 -1.04 0.17 2.30; H3 0.64 0.78 2.15; H4 0.08 0.06 3.70; N5 0.44 -1.35 2.14; C6 -0.53 -2.37 2.63; H7 -0.65 -2.28 3.72; H8 -1.50 -2.21 2.14; H9 -0.17 -3.38 2.38; Si10 2.10 -1.69 2.83; H11 1.81 -2.02 4.26; H12 2.66 -2.87 2.12; H13 2.89 -0.44 2.75; Si(s) 0.48 -1.41 0.07"}, "run_times": ["a search for a fragment's poses with the learned potential PET-MAD (121 atoms): 1,033 s on 16 vCPUs (AMD EPYC).", "relaxations with a learned potential, and not DFT (121 atoms): 30 s on one shared H100.", "rev-vdW-DF2 relaxation of a slab, 3 runs (108 to 121 atoms): 33 to 265 s each on 16 vCPUs (AMD EPYC, Intel Xeon).", "rev-vdW-DF2 single point on a slab, with a search for lower electronic states, 3 runs (108 to 121 atoms): 26 to 1,032 s each on 16 vCPUs (AMD EPYC, Intel Xeon).", "r²SCAN+rVV10 single point on a slab, with a search for lower electronic states, 2 runs (108 to 121 atoms): 154 to 198 s each on 16 vCPUs (AMD EPYC).", "optB88-vdW single point on a slab, with a search for lower electronic states, 2 runs (108 to 121 atoms): 47 to 97 s each on 16 vCPUs (AMD EPYC, Intel Xeon).", "RPBE single point on a slab, with a search for lower electronic states, 2 runs (108 to 121 atoms): 34 to 128 s each on 16 vCPUs (AMD EPYC, Intel Xeon).", "rev-vdW-DF2 force constants of an adsorbate by finite differences in the DFT code, 3 runs (121 atoms): 389 to 1,366 s each on 16 vCPUs (AMD EPYC, Intel Xeon)."]}